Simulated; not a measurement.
{"molecule": "MoCp2(NH2)", "what": "The cross section and rate for the ionisation of amidobis(cyclopentadienyl)molybdenum by electrons, with its polarisability, in the gas", "formula": "C10H12MoN", "ligands": {"Cp": "cyclopentadienyl", "NH2": "amido"}, "about": "Each species is calculated as one molecule in vacuum, in its lowest form found. Molecules are chosen to fill series, and some have never been made.", "series": ["The ions of Mo(NH2)X2, in the gas", "The ions of MoCp2X, in the gas", "The ions of MoCpₙ(NH2), in the gas", "The ions of MoCp₃₋ₙ(NH2)ₙ, in the gas", "The ions of MoCp2(NH2)ₙ, in the gas"], "method": {"structure": "The lowest form found of the neutral, a doublet, from starts that the learned potential OrbMol-v2 proposed. It was relaxed in ωB97X-D3(BJ), in PySCF.", "cross_section": "The binary-encounter-Bethe (BEB) model of Kim and Rudd (Phys. Rev. A 50, 3954), a formula with no fitted constant, on the binding and kinetic energies of Hartree–Fock orbitals from PySCF 2.15.1. Those are in def2-TZVP. The level with the largest share (90%) of the orbital that ωB97X-D3(BJ)'s ion lacks is moved to ωB97M-V's vertical ionisation energy, as is any that lies above that, and the others keep Hartree–Fock's energies, which are often too deep. The rates depend strongly on those levels, so they're rougher than the peak. It's the total over all the ions that a collision gives, but leaves out excitation followed by autoionisation. Orbitals of like energies are listed together. Atoms beyond Ne have that basis uncontracted, and SBKJC core potentials, after Huo and Kim (Chem. Phys. Lett. 319, 576). Ionisation from those cores is left out.", "on_G₀W₀'s_levels": "The same sum, on ωB97X-D3(BJ)'s orbitals in that basis, with their binding energies from PySCF's G₀W₀ (density-fitted, by analytic continuation), and with no level moved. Each estimates a band of the photoelectron spectrum, without spin–orbit coupling, though beyond about 20 eV a real band often breaks up into satellites. Levels that DFT puts deeper than 40 eV only keep DFT's energies, and are marked so. A level's make-up is Löwdin's, in the free atoms' orbitals. Each spin has levels of its own, which only roughly stand for the ion's multiplets.", "dipole_and_polarisability": "ωB97M-V without its VV10 term, in PySCF, with all electrons in x2c-TZVPPall and diffuse functions. The polarisability is the electronic part alone, from the dipole in small static fields."}, "checks_against_measurements": ["On 1 measured peak cross section of a transition metal's compound, BEB on Hartree–Fock's levels is off by 0.30 Å² (2.0%), but that is too few to judge. BEB on G₀W₀'s levels is off by 9.7%.", "The rates, and the cross sections away from the peak, aren't checked.", "On 23 measured first photoelectron bands of transition metals' compounds (mostly closed shells), G₀W₀ is off by a mean of 0.25 eV (2.6%) and at most 0.7 eV, which passes the limit of 5% that was set beforehand. Their deeper levels aren't checked.", "On 16 measured polarisabilities (of hydrides, halides, three metallocenes and OsO4), ωB97M-V is off by a mean of 0.31 Å³ (3.6%), which passes the limit of 6% that was set beforehand, as do its trends. It had no case like this one, so this counts as unchecked."], "vertical_ionisation_energy_eV": {"ωB97M-V": 5.27, "PBE0-D3(BJ)": 5.27, "r²SCAN-D4": 5.24, "B2GP-PLYP-D3(BJ)": 5.07}, "Hartree–Fock_orbitals_[binding_eV,kinetic_eV,electrons]": [[6.8, 50.2, 1, "moved to the ionisation energy"], [7.1, 45.4, 1], [7.8, 46.8, 1], [8.5, 36.2, 1], [9.2, 34.3, 1], [9.4, 29.7, 1], [9.6, 30.9, 1], [9.6, 34.4, 2], [9.9, 32.4, 2], [10.1, 32.9, 1], [11.0, 42.8, 1], [12.7, 42.2, 2], [13.5, 29.9, 2], [14.5, 36.6, 8], [15.2, 33.9, 4], [15.4, 26.0, 2], [15.5, 33.6, 4], [16.0, 34.3, 2], [19.4, 26.2, 4], [20.3, 35.8, 7], [20.6, 35.0, 1], [26.4, 41.4, 8], [28.3, 49.3, 2], [32.0, 39.0, 4], [48.4, 50.0, 2], [50.3, 49.2, 3], [50.9, 49.7, 1], [81.0, 32.8, 2], [305.9, 435.9, 20], [421.0, 601.9, 2]], "BEB_cross_section_Å²": {"8 eV": 0.693, "10 eV": 1.8, "12 eV": 3.82, "15 eV": 6.84, "20 eV": 12.9, "30 eV": 21.7, "50 eV": 28.9, "70 eV": 30.4, "100 eV": 29.4, "200 eV": 23.3, "500 eV": 13.6, "1000 eV": 8.27}, "its_peak": {"eV": 72, "Å²": 30.4}, "BEB_rate_coefficient_for_Maxwellian_electrons_m³_per_s": {"kT = 2 eV": {"value": 2.5e-15, "with_the_methods'_highest_and_lowest_ionisation_energies": [2.5e-15, 2.7e-15]}, "kT = 3 eV": {"value": 1.2e-14, "with_the_methods'_highest_and_lowest_ionisation_energies": [1.2e-14, 1.3e-14]}, "kT = 5 eV": {"value": 5.6e-14, "with_the_methods'_highest_and_lowest_ionisation_energies": [5.6e-14, 5.7e-14]}, "kT = 10 eV": {"value": 2.4e-13, "with_the_methods'_highest_and_lowest_ionisation_energies": [2.4e-13, 2.4e-13]}}, "on_G₀W₀'s_levels": {"G₀W₀_levels_[binding_eV,kinetic_eV,electrons,make-up]": [[5.2, 52.4, 1, "52% Mo 4d, 27% N 2p"], [5.7, 44.3, 1, "77% Mo 4d"], [6.0, 45.2, 1, "79% Mo 4d"], [7.9, 38.1, 1, "76% N 2p"], [8.9, 31.8, 2, "88% C 2p"], [9.0, 40.0, 1, "49% N 2p, 29% Mo 4d"], [9.1, 37.3, 2, "70% C 2p, 23% Mo 4d"], [9.3, 33.5, 2, "77% C 2p"], [9.7, 35.3, 2, "72% C 2p, 24% Mo 4d"], [11.5, 44.1, 2, "58% N 2p"], [12.3, 31.4, 2, "88% C 2p"], [13.1, 37.1, 8, "77% C 2p"], [13.7, 26.7, 2, "84% C 2p"], [13.8, 34.6, 6, "68% C 2p, 25% H 1s"], [14.0, 33.9, 2, "68% C 2p, 27% H 1s"], [14.9, 35.5, 2, "57% N 2p, 31% H 1s"], [17.5, 26.6, 4, "54% C 2p, 30% H 1s"], [17.9, 36.5, 8, "48% C 2p, 25% C 2s"], [22.5, 42.2, 8, "54% C 2s, 29% C 2p"], [24.4, 50.3, 2, "60% N 2s, 30% H 1s"], [26.8, 39.6, 4, "62% C 2s, 24% C 2p"], [43.6, 50.1, 2, "98% Mo 4p", "DFT's"], [44.6, 49.5, 3, "96% Mo 4p", "DFT's"], [45.0, 48.9, 1, "95% Mo 4p", "DFT's"], [71.4, 33.1, 2, "94% Mo 4s", "DFT's"], [279.9, 435.4, 20, "99% C 1s", "DFT's"], [390.4, 601.4, 2, "100% N 1s", "DFT's"]], "BEB_cross_section_Å²": {"8 eV": 1.41, "10 eV": 3.14, "12 eV": 5.55, "15 eV": 9.81, "20 eV": 17.2, "30 eV": 27.2, "50 eV": 34.8, "70 eV": 35.9, "100 eV": 34.4, "200 eV": 26.8, "500 eV": 15.6, "1000 eV": 9.39}, "its_peak": {"eV": 68, "Å²": 36.0}, "BEB_rate_coefficient_for_Maxwellian_electrons_m³_per_s": {"kT = 2 eV": 4.2e-15, "kT = 3 eV": 1.8e-14, "kT = 5 eV": 7.7e-14, "kT = 10 eV": 3e-13}, "agreement": "Its first level, at 5.17 eV, is 2% below ωB97M-V's vertical ionisation energy. Its peak is 18% above that on Hartree–Fock's levels, and its rate at kT = 3 eV is 50% above theirs."}, "in_ωB97M-V": {"dipole_moment_D": 0.99, "mean_polarisability_Å³": 22.2}, "atoms_in_ωB97X-D3(BJ)_Å": "Mo 0.000 0.000 0.000; C 1.684 1.562 0.050; C 1.873 0.686 -1.069; C 0.780 0.844 -1.984; C -0.081 1.817 -1.424; C 0.474 2.257 -0.177; H 2.361 1.698 0.891; H 2.728 0.031 -1.218; H 0.659 0.348 -2.945; H -1.029 2.140 -1.850; H 0.024 2.976 0.504; C -1.089 -2.004 0.365; C -0.535 -1.569 1.613; C 0.872 -1.516 1.489; C 1.184 -1.923 0.150; C -0.031 -2.226 -0.548; H -2.149 -2.103 0.137; H -1.100 -1.287 2.500; H 1.582 -1.258 2.272; H 2.186 -2.020 -0.261; H -0.122 -2.601 -1.565; N -1.843 0.738 0.540; H -2.122 1.702 0.447; H -2.504 0.254 1.124", "run_times": ["ωB97X-D3(BJ) relaxations of a neutral species, with its vibrations, and its single points in four functionals and with spin–orbit coupling, and its ions at that structure, its Hartree–Fock orbitals and its dipole in small fields, in PySCF (24 atoms): 2,501 s on 16 vCPUs (AMD EPYC).", "ωB97X-D3(BJ) single points of a neutral and its cation, with the neutral's Hartree–Fock orbitals and G0W0 levels, in PySCF (24 atoms): 744 s on 16 vCPUs (AMD EPYC)."]}